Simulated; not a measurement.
{"material": "amorphous La₀.₈Y₀.₂O₁.₅ on InGaSb₂", "family": "amorphous insulators on silicon, germanium and other cubic channels", "design": {"channel": "InGaSb2", "host": "La", "guest": "Y", "share": 0.2, "nitrogen": 0}, "what": "one cell of amorphous La₀.₈Y₀.₂O₁.₅", "formula": "La29Y7O54", "method": "Quenched from the melt with the learned potential PET-MAD, which also gave the vibrations, and relaxed with its cell in r²SCAN (our DFT code). The gap with vibrations is from one snapshot, so its difference from the gap at rest is noisy. A gap is at Γ. It passes over one filled level for every 20 anions, and up to as many empty ones that are spread over fewer than ten atoms. The optical permittivity is from r²SCAN in VASP.", "check_against_measurements": {"summary": "This method failed its check, against internal photoemission from one group on 12 channels and photoemission from seven groups on silicon. Between channels, a change in the insulator's conduction edge over the channel's valence edge was 0.68 eV off (root mean square), where 0.5 was allowed and predicting no change gives 0.70. A change of insulator was 0.69 eV off for electrons, against 0.64, and 0.87 for holes, against 0.92. Without silica, both were about twice as far off as predicting no change. Against internal photoemission, the conduction edges of insulators other than silica lay 0.5 eV too low on silicon, on average, and 0.5 eV too high on germanium. Barriers for holes were 0.7 eV too high on average, and Al₂O₃'s and HfO₂'s on silicon 0.9 to 2.3 eV too high. Nine of the alloy channels weren't compared, SiGe among them. The channel's gap, which the barrier for electrons subtracts, is unchecked, as are the density, the permittivity and the bonds.", "properties": {}}, "caveats": ["By our own rule, a cell is partly crystallised if its cations' strongest Bragg peak is over half a perfect crystal's. Glassy ones have 0.15 to 0.4 of it, and some lie between.", "The hybrid's gaps of these glasses can miss those of real films by about 2 eV either way. Silica's is 9.9 eV against a measured 8.9 (Afanas'ev and Stesmans, 2000)."], "quench_ps": 13.8, "partly_crystallised": true, "density_g_cm3": 6.034, "optical_permittivity_zz": 4.222, "gap_ev": {"r2scan": 3.674, "hse06": 4.633, "dielectric_dependent_pbe0": 5.256, "dielectric_dependent_pbe0_with_vibrations": 4.887}, "cations": {"La": {"anions_around": 6.207, "median_bond_angstrom": 2.46}, "Y": {"anions_around": 5.857, "median_bond_angstrom": 2.282}}, "largest_force_left_ev_angstrom": 0.035, "structure_from_learned_potential": {"lattice_angstrom": [[11.491, 0.0, 0.0], [0.0, 11.491, 0.0], [0.0, 0.0, 11.491]], "sites_fractional": [["O", 0.9086, 0.2565, 0.1997], ["La", 0.4606, 0.8218, 0.7878], ["O", 0.0124, 0.5137, 0.9969], ["O", 0.7759, 0.8564, 0.6276], ["La", 0.6438, 0.6001, 0.9631], ["Y", 0.6544, 0.9994, 0.642], ["O", 0.3955, 0.5371, 0.9709], ["O", 0.4436, 0.1151, 0.336], ["La", 0.1321, 0.0001, 0.4414], ["Y", 0.9053, 0.7896, 0.7493], ["La", 0.7904, 0.3124, 0.0314], ["La", 0.705, 0.2938, 0.7331], ["O", 0.5358, 0.8373, 0.5942], ["O", 0.7243, 0.7655, 0.1146], ["La", 0.9845, 0.0674, 0.1767], ["La", 0.901, 0.6823, 0.0764], ["O", 0.6555, 0.967, 0.4117], ["La", 0.958, 0.1012, 0.7933], ["O", 0.5462, 0.6218, 0.7558], ["O", 0.1457, 0.204, 0.7497], ["O", 0.0311, 0.8962, 0.299], ["O", 0.2712, 0.7597, 0.8292], ["La", 0.6354, 0.7636, 0.29], ["O", 0.5472, 0.5876, 0.1686], ["O", 0.2737, 0.8838, 0.1032], ["La", 0.4668, 0.2633, 0.4975], ["La", 0.6689, 0.4617, 0.2928], ["O", 0.5451, 0.0375, 0.0936], ["O", 0.2832, 0.9051, 0.5492], ["Y", 0.1699, 0.7674, 0.6509], ["O", 0.3596, 0.4288, 0.5745], ["La", 0.3535, 0.5735, 0.4172], ["La", 0.6653, 0.674, 0.5893], ["O", 0.7352, 0.4369, 0.8671], ["La", 0.1549, 0.3639, 0.612], ["O", 0.9455, 0.3706, 0.6312], ["O", 0.207, 0.4363, 0.8087], ["La", 0.4967, 0.1406, 0.9198], ["O", 0.0818, 0.0794, 0.9873], ["O", 0.6087, 0.3132, 0.1488], ["O", 0.9598, 0.0974, 0.4123], ["O", 0.1922, 0.0792, 0.2641], ["Y", 0.1778, 0.9169, 0.9325], ["La", 0.4149, 0.402, 0.1235], ["O", 0.0555, 0.6652, 0.7741], ["O", 0.5614, 0.6074, 0.4213], ["O", 0.6993, 0.1865, 0.8971], ["O", 0.0127, 0.8211, 0.5514], ["O", 0.8538, 0.4607, 0.3754], ["La", 0.1811, 0.6025, 0.9307], ["O", 0.3983, 0.3913, 0.3291], ["La", 0.9254, 0.4983, 0.8001], ["La", 0.4123, 0.7298, 0.1059], ["O", 0.187, 0.3713, 0.1373], ["O", 0.817, 0.6785, 0.8864], ["O", 0.0851, 0.3744, 0.4032], ["O", 0.1108, 0.9476, 0.747], ["O", 0.4476, 0.8561, 0.281], ["O", 0.8736, 0.937, 0.8717], ["La", 0.2287, 0.2696, 0.3131], ["La", 0.8574, 0.9108, 0.4439], ["O", 0.7922, 0.7237, 0.4066], ["O", 0.3556, 0.2076, 0.0604], ["La", 0.6442, 0.1252, 0.2593], ["La", 0.4126, 0.4706, 0.7679], ["La", 0.9668, 0.6097, 0.4687], ["La", 0.7051, 0.9313, 0.9909], ["O", 0.0116, 0.639, 0.2568], ["La", 0.1474, 0.277, 0.9509], ["O", 0.5035, 0.2916, 0.7538], ["O", 0.8517, 0.6163, 0.6419], ["O", 0.7954, 0.1359, 0.6433], ["La", 0.2799, 0.0715, 0.6879], ["O", 0.2819, 0.6382, 0.2322], ["O", 0.4816, 0.0846, 0.5922], ["Y", 0.3652, 0.0365, 0.1728], ["O", 0.5462, 0.7797, 0.9604], ["O", 0.6625, 0.2822, 0.4224], ["O", 0.7914, 0.0191, 0.1645], ["O", 0.9483, 0.2831, 0.8953], ["La", 0.8806, 0.2775, 0.4605], ["O", 0.2454, 0.1926, 0.5119], ["La", 0.0005, 0.4419, 0.2097], ["O", 0.793, 0.5027, 0.1236], ["O", 0.1817, 0.6177, 0.5285], ["Y", 0.4566, 0.9465, 0.4538], ["O", 0.5911, 0.9784, 0.8173], ["O", 0.0841, 0.7675, 0.0317], ["Y", 0.1435, 0.7696, 0.2134], ["O", 0.3429, 0.0071, 0.8668]]}, "structure_after_r2scan": {"lattice_angstrom": [[11.796, -0.036, 0.158], [-0.036, 11.496, 0.218], [0.158, 0.218, 11.197]], "sites_fractional": [["O", 0.9285, 0.2574, 0.2225], ["La", 0.4657, 0.8156, 0.798], ["O", 0.0098, 0.5254, 0.0011], ["O", 0.777, 0.8605, 0.6306], ["La", 0.6473, 0.59, 0.9663], ["Y", 0.6522, 0.0004, 0.6225], ["O", 0.402, 0.5485, 0.9691], ["O", 0.4208, 0.0808, 0.3201], ["La", 0.1486, 0.0156, 0.4151], ["Y", 0.9092, 0.7896, 0.7477], ["La", 0.7807, 0.2902, 0.0364], ["La", 0.7161, 0.2998, 0.7194], ["O", 0.535, 0.8304, 0.6005], ["O", 0.7578, 0.8167, 0.1424], ["La", 0.979, 0.0733, 0.1637], ["La", 0.9034, 0.7034, 0.073], ["O", 0.6512, 0.9574, 0.4035], ["La", 0.9637, 0.1035, 0.7981], ["O", 0.5518, 0.6163, 0.7644], ["O", 0.1463, 0.2022, 0.7518], ["O", 0.0382, 0.906, 0.2877], ["O", 0.2729, 0.7569, 0.8246], ["La", 0.6455, 0.7522, 0.2985], ["O", 0.5527, 0.5907, 0.1739], ["O", 0.2752, 0.8877, 0.1199], ["La", 0.4548, 0.2654, 0.504], ["La", 0.665, 0.451, 0.3009], ["O", 0.5268, 0.0375, 0.0825], ["O", 0.2756, 0.9054, 0.5391], ["Y", 0.1683, 0.7632, 0.6462], ["O", 0.3509, 0.4323, 0.5792], ["La", 0.3661, 0.5852, 0.412], ["La", 0.6721, 0.6726, 0.5984], ["O", 0.7392, 0.4278, 0.8708], ["La", 0.1538, 0.3672, 0.6199], ["O", 0.9411, 0.3602, 0.6457], ["O", 0.2122, 0.4341, 0.8167], ["La", 0.4973, 0.1395, 0.8912], ["O", 0.0912, 0.0683, 0.9863], ["O", 0.6005, 0.3143, 0.1468], ["O", 0.9747, 0.0892, 0.4319], ["O", 0.1786, 0.1216, 0.2339], ["Y", 0.1789, 0.908, 0.9327], ["La", 0.4144, 0.4094, 0.1197], ["O", 0.0553, 0.6628, 0.7772], ["O", 0.5737, 0.5808, 0.4416], ["O", 0.6985, 0.1806, 0.8858], ["O", 0.0075, 0.8091, 0.5553], ["O", 0.8437, 0.4536, 0.3842], ["La", 0.1875, 0.5952, 0.9451], ["O", 0.391, 0.3911, 0.3292], ["La", 0.9265, 0.4972, 0.8139], ["La", 0.42, 0.7398, 0.1181], ["O", 0.1927, 0.3941, 0.1216], ["O", 0.8162, 0.6781, 0.8924], ["O", 0.07, 0.3913, 0.4182], ["O", 0.1092, 0.9434, 0.7468], ["O", 0.4469, 0.7866, 0.325], ["O", 0.8845, 0.9316, 0.8829], ["La", 0.2067, 0.3034, 0.3124], ["La", 0.8714, 0.9016, 0.4427], ["O", 0.7963, 0.7175, 0.4167], ["O", 0.3562, 0.2271, 0.0236], ["La", 0.6188, 0.1193, 0.2567], ["La", 0.416, 0.4703, 0.7664], ["La", 0.964, 0.5943, 0.475], ["La", 0.7054, 0.9478, 0.9837], ["O", 0.0051, 0.6419, 0.263], ["La", 0.1581, 0.2714, 0.9571], ["O", 0.5145, 0.2976, 0.7288], ["O", 0.8516, 0.6123, 0.6522], ["O", 0.791, 0.137, 0.6318], ["La", 0.2705, 0.0624, 0.682], ["O", 0.281, 0.628, 0.2161], ["O", 0.4703, 0.0756, 0.5889], ["Y", 0.3448, 0.0614, 0.1442], ["O", 0.5653, 0.7785, 0.9722], ["O", 0.6459, 0.2662, 0.4178], ["O", 0.779, 0.0874, 0.1272], ["O", 0.9529, 0.2663, 0.9234], ["La", 0.8854, 0.2667, 0.4604], ["O", 0.244, 0.2025, 0.5068], ["La", 0.9805, 0.45, 0.1999], ["O", 0.7923, 0.5085, 0.1265], ["O", 0.1903, 0.6281, 0.5136], ["Y", 0.4493, 0.9291, 0.4536], ["O", 0.5905, 0.9774, 0.8062], ["O", 0.0945, 0.7633, 0.0405], ["Y", 0.1457, 0.7601, 0.2251], ["O", 0.3411, 0.0024, 0.867]]}, "run_times": ["r²SCAN and HSE06 on the channel's crystal in our DFT code (8 atoms): 296 s on 16 vCPUs (Intel Xeon).", "melt, quench and vibrations of the glass with PET-MAD, 6 runs (90 atoms): 1,531 to 1,682 s each on 4 vCPUs (AMD EPYC).", "r²SCAN relaxation of the glass in our DFT code, 6 runs (90 atoms): 115 to 492 s each on 16 vCPUs (AMD EPYC).", "levels of the glass in our DFT code, once with HSE06 and twice with dielectric-dependent PBE0, 6 runs (90 atoms): 257 to 524 s each on 16 vCPUs (AMD EPYC, Intel Xeon).", "melt and quench of the insulator on the channel with PET-MAD, 10 runs (250 atoms): 703 to 1,410 s each on 16 vCPUs (AMD EPYC, Intel Xeon).", "r²SCAN relaxation of the stack in our DFT code, 10 runs (250 atoms): 573 to 1,203 s each on 16 vCPUs (AMD EPYC, Intel Xeon)."]}